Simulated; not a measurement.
{"formula": "Li3Co3(PO4)4", "space_group": "P1", "property": "magnetic ground state among collinear orders", "method": {"name": "r²SCAN+U (U = 2.3 eV on Co)", "program": "dft", "known_error": "On oxides and halides with a U in our tests, it told rightly whether a magnet has a net moment or is an antiferromagnet in 158 of 184, missed measured ordered moments by 0.3 μB on average, and gave an order to 10 of 11 that really have none. Its competing phases and elements may have used any of our builds. Put on one zero, their energies agreed within 0.13 meV per atom in nine of ten, but about one magnetic run in fifty ended in another state."}, "notes": ["The moments are spins alone, and a site's is that within a sphere whose radius is about 0.4 of its atom's shortest bond.", "A label such as Co1 counts that element's sites, in the structure's order.", "In our tests on oxides, the gap in r²SCAN with a U missed measured ones by 0.5 eV on average, and was about as often too wide as too narrow."], "caution": "Some of these results are doubtful; see the notes after them.", "structure": {"cell": {"a": 5.034, "b": 7.507, "c": 7.801, "alpha": 88.13, "beta": 89.48, "gamma": 86.64}, "sites": [["Li", "1a", 0, 0, 0], ["Li", "1a", 0.1823, 0.8163, 0.729], ["Li", "1a", 0.7035, 0.3043, 0.5025], ["Co", "1a", 0.0868, 0.9307, 0.3755], ["Co", "1a", 0.4622, 0.5068, 0.2315], ["Co", "1a", 0.5938, 0.4005, 0.8504], ["P", "1a", 0.0404, 0.6029, 0.061], ["P", "1a", 0.1357, 0.2132, 0.6709], ["P", "1a", 0.5536, 0.1063, 0.1684], ["P", "1a", 0.6225, 0.7143, 0.5559], ["O", "1a", 0.032, 0.7546, 0.9358], ["O", "1a", 0.0481, 0.1609, 0.4879], ["O", "1a", 0.1457, 0.0556, 0.7926], ["O", "1a", 0.1459, 0.6546, 0.2425], ["O", "1a", 0.2725, 0.4563, 0.027], ["O", "1a", 0.2838, 0.0194, 0.1748], ["O", "1a", 0.4076, 0.8587, 0.5095], ["O", "1a", 0.4093, 0.2967, 0.6612], ["O", "1a", 0.5398, 0.2632, 0.2914], ["O", "1a", 0.5506, 0.6392, 0.7365], ["O", "1a", 0.6281, 0.1743, 0.9863], ["O", "1a", 0.6358, 0.5594, 0.4293], ["O", "1a", 0.7726, 0.5148, 0.071], ["O", "1a", 0.7733, 0.9668, 0.2236], ["O", "1a", 0.8973, 0.7946, 0.5522], ["O", "1a", 0.9257, 0.3604, 0.7233]], "relaxed_in": "r²SCAN+U (U = 2.3 eV on Co)", "starting_structure": "a calculated one from the Alexandria database"}, "values": {"magnetic_order": "ferrimagnetic", "kind_of_order_is_decided_in_this_method": false, "net_moment_μB_per_formula_unit": 2.0, "magnetisation_T": 0.079, "site_moments_μB": {"Co1": -3.06, "Co2": 1.83, "Co3": 3.04, "O2": -0.11, "O5": -0.04, "O6": -0.11, "O7": -0.06, "O8": 0.11, "O9": 0.04, "O10": 0.09, "O11": 0.1, "O13": 0.08, "O14": -0.06, "O15": -0.12, "O16": 0.08}, "list_of_orders": [{"order": "the ground state's order (spins opposed in none of the Co2–Co3 pairs at 3.16 Å, all of the Co1–Co2 pairs at 3.80 Å, all at 4.77 Å and all at 4.91 Å)", "energy_meV_per_magnetic_atom": -10.3}, {"order": "spins opposed in none of the Co2–Co3 pairs at 3.16 Å, none of the Co1–Co2 pairs at 3.80 Å, none at 4.77 Å and all at 4.91 Å", "energy_meV_per_magnetic_atom": -8.8}, {"order": "spins opposed in all of the Co2–Co3 pairs at 3.16 Å, none of the Co1–Co2 pairs at 3.80 Å, none at 4.77 Å and none at 4.91 Å", "energy_meV_per_magnetic_atom": -8.4}, {"order": "parallel spins", "energy_meV_per_magnetic_atom": 0}]}, "ground_state": {"method": "r²SCAN+U", "program": "dft", "energy_above_hull_meV_per_atom": 43}, "notes_on_the_results": {"notes": ["A second start reached a lower form with another magnetic state, so the kind of order isn't decided.", "By their coarse meshes of k-points, the list's energies can be several meV off.", "Started from a learned potential's guess instead, DFT relaxes the crystal into another form, with space group P1 and 11.50 Å³ per atom, which is 4 meV per atom lower. That form is antiferromagnetic, with moments of up to 2.99 μB within atomic spheres.", "Another structure of this formula, one from the Materials Project in space group P2_1, lies 7 meV per atom below the crystal.", "Spins are parallel out to 3.16 Å, and opposed in all of the Co1–Co2 pairs at 3.80 Å and in all at 4.77 Å.", "This is the lowest state found from 33 collinear starts. The list's distances and energies, per Co, are from rougher runs with fewer k-points, on the structure relaxed from parallel spins. With the full k-points, and relaxed only where that promised a gain, this state lies 10.3 meV per Co below parallel spins. Relaxing this order promised next to no gain, so its structure is the one to which the parallel start relaxed. The list leaves out further states, from −8.3 up.", "The electrons with a U may settle in several states, and this is the lowest that a search found in this cell. A run that starts from free atoms' orbitals, with high parallel spins, ends instead in another insulating state. Before DFT's relaxation, which may have begun from a structure that a learned potential had relaxed, that lies 5 meV per atom above the lowest state that a search of the orbitals finds."]}}